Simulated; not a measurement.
{"series": "Core levels after adsorption of MgCp2 on hydroxylated amorphous oxides", "what_changes": "the oxide", "about": "These values are gathered from the members' own records, and the series may have further members that aren't given here. A pair of members is compared in the methods that have both. The methods disagree on it if two put it in opposite orders, each by more than any stated margin, and it's otherwise too close to tell if one is within that margin. Signs are counted likewise. A percentage is null where the mean size is within the margin. Agreement between methods doesn't show that they're right.", "quantities": [{"quantity": "Mg 2p3/2 binding energy from the clean face's vacuum level, in eV", "methods_and_checks": ["Plane-wave PAW DFT in VASP 6.6.1, as the difference of total energies with and without a core hole, corrected on a surface for the hole's periodic images. Each functional takes the same structure, which r²SCAN+rVV10 in our DFT code relaxed, mostly from a learned potential's proposal. Each element's binding energies are tied to one measured line, so the functionals' agreement on their size shows little, and it's their changes between members that test them. The runs have a frozen core, and on our test molecules r²SCAN's 2p shifts of Al, Si, P and S were on average 6 to 7% larger than all-electron PySCF's, by up to 0.6 eV, and some metals' were off by as large a share or more. A small shift whose initial- and final-state parts nearly cancel can be off by a larger one. A member with unlike atoms of an element gives the sort that its note names. Unless the quantity names an element, that atom can be of another element from one member to the next, as the one that binds comes first. Outside metals each face has its own zero, its vacuum level, so a change of binding energy between faces includes that of their potentials, and spectra wouldn't show it as it stands. Members can differ in their site and coverage, and their own records have the known errors."], "members": [{"member": "amorphous Al₂O₃ with 7.2 OH per nm²", "note": "2p3/2 of Mg in MgCp2, bonded to 2 C, and to 4 O of the surface; its own record has a doubt; its sort is unchecked against measurements", "r²SCAN": 55.49, "HSE06": 55.61, "PBEsol": 55.22}, {"member": "amorphous SiO₂ with 4.1 OH per nm²", "note": "2p3/2 of Mg in MgCp2, bonded to 6 C, and to 2 O of the surface; its own record has a doubt; its sort is unchecked against measurements", "r²SCAN": 56.26, "HSE06": 56.32, "PBEsol": 56.02}, {"member": "amorphous InGaZnO₄ with 6.9 OH per nm²", "note": "2p3/2 of Mg in MgCp2, bonded to 6 C, and to 2 O of the surface; its own record has a doubt; its sort is unchecked against measurements", "r²SCAN": 55.31, "HSE06": 55.42, "PBEsol": 55.07}, {"member": "amorphous HfO₂ with 6.7 OH per nm²", "note": "2p3/2 of Mg in MgCp2, bonded to 6 C, and to 2 O of the surface; its own record has a doubt; its sort is unchecked against measurements", "r²SCAN": 54.64, "HSE06": 54.71, "PBEsol": 54.43}], "agreement": {"margin": 0.1, "all methods": {"on_each_member's_sign": {"agree": 4, "disagree": 0}, "on_each_pair's_order": {"agree": 6, "disagree": 0}}, "HSE06 against r²SCAN": {"on_each_member's_sign": {"agree": 4, "disagree": 0}, "on_each_pair's_order": {"agree": 6, "disagree": 0}, "mean_difference": 0.09, "mean_absolute_difference_as_percent_of_the_mean_size": 0.2, "mean_absolute_difference_in_changes_between_members_as_percent_of_their_mean_size": 4.4}, "PBEsol against r²SCAN": {"on_each_member's_sign": {"agree": 4, "disagree": 0}, "on_each_pair's_order": {"agree": 6, "disagree": 0}, "mean_difference": -0.24, "mean_absolute_difference_as_percent_of_the_mean_size": 0.4, "mean_absolute_difference_in_changes_between_members_as_percent_of_their_mean_size": 3.6}}}, {"quantity": "shift from free MgCp2's Mg bonded to 10 C, in eV", "methods_and_checks": ["Plane-wave PAW DFT in VASP 6.6.1, as the difference of total energies with and without a core hole, corrected on a surface for the hole's periodic images. Each functional takes the same structure, which r²SCAN+rVV10 in our DFT code relaxed, mostly from a learned potential's proposal. Each element's binding energies are tied to one measured line, so the functionals' agreement on their size shows little, and it's their changes between members that test them. The runs have a frozen core, and on our test molecules r²SCAN's 2p shifts of Al, Si, P and S were on average 6 to 7% larger than all-electron PySCF's, by up to 0.6 eV, and some metals' were off by as large a share or more. A small shift whose initial- and final-state parts nearly cancel can be off by a larger one. A member with unlike atoms of an element gives the sort that its note names. Unless the quantity names an element, that atom can be of another element from one member to the next, as the one that binds comes first. Outside metals each face has its own zero, its vacuum level, so a change of binding energy between faces includes that of their potentials, and spectra wouldn't show it as it stands. Members can differ in their site and coverage, and their own records have the known errors."], "members": [{"member": "amorphous Al₂O₃ with 7.2 OH per nm²", "note": "2p3/2 of Mg in MgCp2, bonded to 2 C, and to 4 O of the surface; counted from free MgCp2's Mg bonded to 10 C; its own record has a doubt; its sort is unchecked against measurements", "r²SCAN": -1.17, "HSE06": -1.05, "PBEsol": -1.28}, {"member": "amorphous SiO₂ with 4.1 OH per nm²", "note": "2p3/2 of Mg in MgCp2, bonded to 6 C, and to 2 O of the surface; counted from free MgCp2's Mg bonded to 10 C; its own record has a doubt; its sort is unchecked against measurements", "r²SCAN": -0.4, "HSE06": -0.35, "PBEsol": -0.48}, {"member": "amorphous InGaZnO₄ with 6.9 OH per nm²", "note": "2p3/2 of Mg in MgCp2, bonded to 6 C, and to 2 O of the surface; counted from free MgCp2's Mg bonded to 10 C; its own record has a doubt; its sort is unchecked against measurements", "r²SCAN": -1.36, "HSE06": -1.24, "PBEsol": -1.43}, {"member": "amorphous HfO₂ with 6.7 OH per nm²", "note": "2p3/2 of Mg in MgCp2, bonded to 6 C, and to 2 O of the surface; counted from free MgCp2's Mg bonded to 10 C; its own record has a doubt; its sort is unchecked against measurements", "r²SCAN": -2.02, "HSE06": -1.96, "PBEsol": -2.07}], "agreement": {"margin": 0.1, "all methods": {"on_each_member's_sign": {"agree": 4, "disagree": 0}, "on_each_pair's_order": {"agree": 6, "disagree": 0}}, "HSE06 against r²SCAN": {"on_each_member's_sign": {"agree": 4, "disagree": 0}, "on_each_pair's_order": {"agree": 6, "disagree": 0}, "mean_difference": 0.0875, "mean_absolute_difference_as_percent_of_the_mean_size": 7.1, "mean_absolute_difference_in_changes_between_members_as_percent_of_their_mean_size": 5.3}, "PBEsol against r²SCAN": {"on_each_member's_sign": {"agree": 4, "disagree": 0}, "on_each_pair's_order": {"agree": 6, "disagree": 0}, "mean_difference": -0.0775, "mean_absolute_difference_as_percent_of_the_mean_size": 6.3, "mean_absolute_difference_in_changes_between_members_as_percent_of_their_mean_size": 3.8}}}, {"quantity": "C 1s binding energy from the clean face's vacuum level, in eV", "methods_and_checks": ["Plane-wave PAW DFT in VASP 6.6.1, as the difference of total energies with and without a core hole, corrected on a surface for the hole's periodic images. Each functional takes the same structure, which r²SCAN+rVV10 in our DFT code relaxed, mostly from a learned potential's proposal. Each element's binding energies are tied to one measured line, so the functionals' agreement on their size shows little, and it's their changes between members that test them. The runs have a frozen core, and on our test molecules r²SCAN's 2p shifts of Al, Si, P and S were on average 6 to 7% larger than all-electron PySCF's, by up to 0.6 eV, and some metals' were off by as large a share or more. A small shift whose initial- and final-state parts nearly cancel can be off by a larger one. A member with unlike atoms of an element gives the sort that its note names. Unless the quantity names an element, that atom can be of another element from one member to the next, as the one that binds comes first. Outside metals each face has its own zero, its vacuum level, so a change of binding energy between faces includes that of their potentials, and spectra wouldn't show it as it stands. Members can differ in their site and coverage, and their own records have the known errors."], "members": [{"member": "amorphous Al₂O₃ with 7.2 OH per nm²", "note": "1s of C in MgCp2, bonded to H and 2 C, and to Al of the surface; its own record has a doubt; its sort is unchecked against measurements", "r²SCAN": 288.35, "HSE06": 288.4, "PBEsol": 288.48}, {"member": "amorphous SiO₂ with 4.1 OH per nm²", "note": "1s of C in MgCp2, bonded to H, 2 C and Mg; its own record has a doubt; its sort is unchecked against measurements", "r²SCAN": 289.19, "HSE06": 289.22, "PBEsol": 289.24}, {"member": "amorphous InGaZnO₄ with 6.9 OH per nm²", "note": "1s of C in MgCp2, bonded to H and 2 C, and to In of the surface; its own record has a doubt; its sort is unchecked against measurements", "r²SCAN": 289.0, "HSE06": 289.08, "PBEsol": 289.09}, {"member": "amorphous HfO₂ with 6.7 OH per nm²", "note": "1s of C in MgCp2, bonded to H, 2 C and Mg; its own record has a doubt; its sort is unchecked against measurements", "r²SCAN": 288.02, "HSE06": 288.06, "PBEsol": 288.1}], "agreement": {"margin": 0.1, "all methods": {"on_each_member's_sign": {"agree": 4, "disagree": 0}, "on_each_pair's_order": {"agree": 6, "disagree": 0}}, "HSE06 against r²SCAN": {"on_each_member's_sign": {"agree": 4, "disagree": 0}, "on_each_pair's_order": {"agree": 6, "disagree": 0}, "mean_difference": 0.05, "mean_absolute_difference_as_percent_of_the_mean_size": 0.0, "mean_absolute_difference_in_changes_between_members_as_percent_of_their_mean_size": 3.8}, "PBEsol against r²SCAN": {"on_each_member's_sign": {"agree": 4, "disagree": 0}, "on_each_pair's_order": {"agree": 6, "disagree": 0}, "mean_difference": 0.0875, "mean_absolute_difference_as_percent_of_the_mean_size": 0.0, "mean_absolute_difference_in_changes_between_members_as_percent_of_their_mean_size": 6.0}}}, {"quantity": "shift from free MgCp2's C bonded to H, 2 C and Mg, in eV", "methods_and_checks": ["Plane-wave PAW DFT in VASP 6.6.1, as the difference of total energies with and without a core hole, corrected on a surface for the hole's periodic images. Each functional takes the same structure, which r²SCAN+rVV10 in our DFT code relaxed, mostly from a learned potential's proposal. Each element's binding energies are tied to one measured line, so the functionals' agreement on their size shows little, and it's their changes between members that test them. The runs have a frozen core, and on our test molecules r²SCAN's 2p shifts of Al, Si, P and S were on average 6 to 7% larger than all-electron PySCF's, by up to 0.6 eV, and some metals' were off by as large a share or more. A small shift whose initial- and final-state parts nearly cancel can be off by a larger one. A member with unlike atoms of an element gives the sort that its note names. Unless the quantity names an element, that atom can be of another element from one member to the next, as the one that binds comes first. Outside metals each face has its own zero, its vacuum level, so a change of binding energy between faces includes that of their potentials, and spectra wouldn't show it as it stands. Members can differ in their site and coverage, and their own records have the known errors."], "members": [{"member": "amorphous Al₂O₃ with 7.2 OH per nm²", "note": "1s of C in MgCp2, bonded to H and 2 C, and to Al of the surface; counted from free MgCp2's C bonded to H, 2 C and Mg; its own record has a doubt; its sort is unchecked against measurements", "r²SCAN": -1.62, "HSE06": -1.61, "PBEsol": -1.6}, {"member": "amorphous SiO₂ with 4.1 OH per nm²", "note": "1s of C in MgCp2, bonded to H, 2 C and Mg; counted from free MgCp2's C bonded to H, 2 C and Mg; its own record has a doubt; its sort is unchecked against measurements", "r²SCAN": -0.78, "HSE06": -0.79, "PBEsol": -0.84}, {"member": "amorphous InGaZnO₄ with 6.9 OH per nm²", "note": "1s of C in MgCp2, bonded to H and 2 C, and to In of the surface; counted from free MgCp2's C bonded to H, 2 C and Mg; its own record has a doubt; its sort is unchecked against measurements", "r²SCAN": -0.97, "HSE06": -0.93, "PBEsol": -0.99}, {"member": "amorphous HfO₂ with 6.7 OH per nm²", "note": "1s of C in MgCp2, bonded to H, 2 C and Mg; counted from free MgCp2's C bonded to H, 2 C and Mg; its own record has a doubt; its sort is unchecked against measurements", "r²SCAN": -1.95, "HSE06": -1.95, "PBEsol": -1.98}], "agreement": {"margin": 0.1, "all methods": {"on_each_member's_sign": {"agree": 4, "disagree": 0}, "on_each_pair's_order": {"agree": 6, "disagree": 0}}, "HSE06 against r²SCAN": {"on_each_member's_sign": {"agree": 4, "disagree": 0}, "on_each_pair's_order": {"agree": 6, "disagree": 0}, "mean_difference": 0.01, "mean_absolute_difference_as_percent_of_the_mean_size": 1.1, "mean_absolute_difference_in_changes_between_members_as_percent_of_their_mean_size": 3.8}, "PBEsol against r²SCAN": {"on_each_member's_sign": {"agree": 4, "disagree": 0}, "on_each_pair's_order": {"agree": 6, "disagree": 0}, "mean_difference": -0.0225, "mean_absolute_difference_as_percent_of_the_mean_size": 2.4, "mean_absolute_difference_in_changes_between_members_as_percent_of_their_mean_size": 6.0}}}, {"quantity": "shift from the substrate's own line, of a surface atom that the species has changed, in eV", "methods_and_checks": ["Plane-wave PAW DFT in VASP 6.6.1, as the difference of total energies with and without a core hole, corrected on a surface for the hole's periodic images. Each functional takes the same structure, which r²SCAN+rVV10 in our DFT code relaxed, mostly from a learned potential's proposal. Each element's binding energies are tied to one measured line, so the functionals' agreement on their size shows little, and it's their changes between members that test them. The runs have a frozen core, and on our test molecules r²SCAN's 2p shifts of Al, Si, P and S were on average 6 to 7% larger than all-electron PySCF's, by up to 0.6 eV, and some metals' were off by as large a share or more. A small shift whose initial- and final-state parts nearly cancel can be off by a larger one. A member with unlike atoms of an element gives the sort that its note names. Unless the quantity names an element, that atom can be of another element from one member to the next, as the one that binds comes first. Outside metals each face has its own zero, its vacuum level, so a change of binding energy between faces includes that of their potentials, and spectra wouldn't show it as it stands. Members can differ in their site and coverage, and their own records have the known errors."], "members": [{"member": "amorphous Al₂O₃ with 7.2 OH per nm²", "note": "1s of surface O bonded to H and Al, and to Mg of the species; its own record has a doubt; its sort is unchecked against measurements", "r²SCAN": 0.79, "HSE06": 0.78, "PBEsol": 0.73}, {"member": "amorphous SiO₂ with 4.1 OH per nm²", "note": "1s of surface O bonded to H and Si, and to Mg of the species; its own record has a doubt; its sort is unchecked against measurements", "r²SCAN": 0.17, "HSE06": 0.18, "PBEsol": 0.15}, {"member": "amorphous InGaZnO₄ with 6.9 OH per nm²", "note": "1s of surface O bonded to H and 2 Zn, and to Mg of the species; its own record has a doubt; its sort is unchecked against measurements", "r²SCAN": 1.85, "HSE06": 1.84, "PBEsol": 1.76}, {"member": "amorphous HfO₂ with 6.7 OH per nm²", "note": "1s of surface O bonded to H and Hf, and to Mg of the species; its own record has a doubt; its sort is unchecked against measurements", "r²SCAN": 1.16, "HSE06": 1.12, "PBEsol": 1.0}], "agreement": {"margin": 0.1, "all methods": {"on_each_member's_sign": {"agree": 4, "disagree": 0}, "on_each_pair's_order": {"agree": 6, "disagree": 0}}, "HSE06 against r²SCAN": {"on_each_member's_sign": {"agree": 4, "disagree": 0}, "on_each_pair's_order": {"agree": 6, "disagree": 0}, "mean_difference": -0.0125, "mean_absolute_difference_as_percent_of_the_mean_size": 1.8, "mean_absolute_difference_in_changes_between_members_as_percent_of_their_mean_size": 2.8}, "PBEsol against r²SCAN": {"on_each_member's_sign": {"agree": 4, "disagree": 0}, "on_each_pair's_order": {"agree": 6, "disagree": 0}, "mean_difference": -0.0825, "mean_absolute_difference_as_percent_of_the_mean_size": 8.3, "mean_absolute_difference_in_changes_between_members_as_percent_of_their_mean_size": 8.3}}}]}